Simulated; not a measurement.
{"formula": "Fe2GaSi", "space_group": "P4/mmm", "property": "relaxed structure and formation energy", "method": {"name": "r²SCAN", "program": "dft", "known_error": "On magnetic metals in our tests, it missed measured formation enthalpies by 0.08 eV per atom and volumes by 2% on average. Its competing phases and elements may have used one too. Put on one zero, their energies agreed within 0.13 meV per atom in nine of ten, but about one magnetic run in fifty ended in another state."}, "notes": ["A learned potential took the relaxation's first steps, and DFT finished it. No distortion of lower symmetry was looked for, except any that an order of spins or orbitals brings, so the crystal may be unstable against one.", "The hull is built from a list of measured and predicted phases of these elements, in the same method. Most of those were relaxed by a learned potential and then loosely by DFT, which in a few left the potential's cell as it was.", "In our tests the cohesive energies of 22 transition metals missed by 0.4 eV per atom on average, and a compound carries its elements' errors in proportion.", "The states at the Fermi level are averaged over about 0.1 eV.", "The formation energy is relative to ferromagnetic bcc Fe, α-Ga and diamond Si.", "r²SCAN puts the magnetic metals Cr, Fe and Co too low in energy beside many of their compounds, so one that has been made can seem unstable, most of all where that element is among its competing phases. In our tests, the formation energies of CoSb, Co₂P, Zr₂Co, HfCo₂, FeGe, FeSi and Cr₃Si lay about 0.1 to 0.2 eV per atom above measured ones, but those of Pt's alloys with Cr or Fe (CrPt₃, FePt, FePt₃ and Fe₃Pt) lay about as far below."], "caution": "Some of these results are doubtful; see the notes after them.", "values": {"formation_energy_eV_per_atom": -0.058, "energy_above_hull_meV_per_atom": 141, "cohesive_energy_eV_per_atom": 4.27, "band_gap_eV": 0.0, "states_at_fermi_level_per_eV_per_atom": 0.71, "unenhanced_sommerfeld_coefficient_mJ_per_K2_per_mol_of_atoms": 1.68, "density_g_per_cm3": 8.0, "volume_Å3_per_atom": 10.87, "magnetic_order": "ferromagnetic", "kind_of_order_is_decided_in_this_method": false, "net_moment_μB_per_formula_unit": 0.27, "dimensions_of_bonding": 3, "is_polar": false, "nearest_neighbours_Å": {"Fe–Si": 2.36, "Fe–Ga": 2.47}, "neighbours": {"Fe": "4 Si at 2.36 Å, 4 Ga at 2.47 Å and 5 Fe (1 at 2.64 and 4 at 2.77 Å)", "Ga": "8 Fe at 2.47 Å, 4 Ga at 2.77 Å and 2 Si at 2.83 Å", "Si": "8 Fe at 2.36 Å, 4 Si at 2.77 Å and 2 Ga at 2.83 Å"}, "lowest_mixture_of_other_formulas": [{"formula": "FeGa3", "space_group": "P4_2/mnm", "share_of_atoms": 0.333, "formation_energy_eV_per_atom": -0.103, "structure_is_from": "the Materials Project"}, {"formula": "Fe3Si", "space_group": "Pm-3n", "share_of_atoms": 0.333, "formation_energy_eV_per_atom": -0.217, "structure_is_from": "our own calculations"}, {"formula": "FeSi", "space_group": "P2_13", "share_of_atoms": 0.333, "formation_energy_eV_per_atom": -0.276, "structure_is_from": "the Materials Project"}], "energy_above_that_mixture_meV_per_atom": 141}, "structure": {"cell": {"a": 2.771, "c": 5.665}, "sites": [["Fe", "2g", 0, 0, 0.2667], ["Ga", "1c", 0.5, 0.5, 0], ["Si", "1d", 0.5, 0.5, 0.5]], "relaxed_in": "r²SCAN", "before_relaxation": {"source": "a calculated one from the Alexandria database", "space_group": "P4/mmm", "cell": {"a": 2.801, "c": 5.736}, "sites": [["Fe", "2g", 0, 0, 0.268], ["Ga", "1c", 0.5, 0.5, 0], ["Si", "1d", 0.5, 0.5, 0.5]]}}, "notes_on_the_results": {"notes": ["The Fe₃Si in the mixture lies 15 meV per atom below a measured form, which is in space group Fm-3m (COD 9015475).", "Another structure of this formula, one built by analogy with a form of Fe₂AlSi, in space group Fm-3m, lies 32 meV per atom above the crystal.", "The magnetic order is undecided, since the lowest states are too close to rank with confidence. DFT often gives a metal weak moments that the real one lacks, so this one's may not be real."]}, "run_times": {"relaxation_and_ground_state": ["The learned potential PET-OMat, first guess at the structure, which DFT may not use (4 atoms): 8 s on 4 vCPUs (Intel Xeon).", "r²SCAN single point, 22 runs: from 3 s (4 atoms, 980 k-points, light settings) to 30 s (8 atoms, 2,312 k-points, spin-polarised) on 4 vCPUs, summing to 3.6 min.", "r²SCAN single point (8 atoms, 500 k-points, spin-polarised, light settings): 7 s on 16 vCPUs (AMD EPYC).", "r²SCAN relaxation, 7 runs: from 5 s (4 atoms, 968 k-points, 4 steps) to 27 s (8 atoms, 2,312 k-points, spin-polarised, 4 steps) on 4 vCPUs, summing to 1.9 min.", "r²SCAN relaxation (4 atoms, 4,624 k-points, spin-polarised, 4 steps): 12 s on 16 vCPUs (AMD EPYC).", "r²SCAN single point with band energies (4 atoms, 4,624 k-points, bands at 423 k-points, spin-polarised): 16 s on 4 vCPUs (AMD EPYC).", "Together these used 29 vCPU-minutes."]}}